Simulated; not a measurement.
{"property": "charge levels of a point defect", "host": "bulk hexagonal BN", "formula": "BN", "space_group": "P6_3/mmc", "defect": "Mg on a site of B", "symbol": "Mg_B", "method": "The defects' values and the gaps are calculated by DFT, and not measured. The main ones are the hybrid HSE06's, with PBE0's and r²SCAN's beside them where those were obtained. The program is the DFT code, a plane-wave PAW code, at 420 eV, with one mean-value k-point in each supercell. In every functional the cell is held at the measured lattice, and the host's sites and the distances between them are r²SCAN's. At each charge r²SCAN relaxed many starts in the small cell (sites, bonds made or broken, spins and random moves), and the best of those in the main cell. HSE06 then relaxed the best few at the charges that might be stable, with further starts where a carrier might settle on one atom. PBE0, whose gap is wider, relaxed HSE06's lowest states again. Charged cells have Kumagai and Oba's correction (Phys. Rev. B 89, 195205), by our own code, with the static permittivity. Band edges are the perfect crystal's in the same functional, a hybrid's from a coarse mesh plus r²SCAN's change to a fine one, and they aren't shifted to the measured gap. As a check of the size, r²SCAN's lowest structures were relaxed again in the large cell. There is no spin–orbit coupling, dispersion term or vibrational energy. Each run's spin is collinear and fixed. Open shells with no net spin were tried only on dangling bonds in a covalent crystal, or where some moments had turned over by themselves. Holes on separate anions were mostly tried only with parallel spins, so their net spin is undecided.", "known_error": "Against 60 measured levels of pairs, most of them in Si and none a deep one in an oxide, this method's HSE06 missed by 0.09 eV on average and by at most 0.42, so close levels or spins may be in the wrong order, and 14 of the 60 came out metastable or at or beyond a band's edge. Against 18 measured binding energies HSE06 missed by 0.21 eV on average and by at most 0.74, nearly always binding too strongly. Other functionals' values weren't checked against measurements. Levels in wide-gap oxides and nitrides are probably less sure, since they move with the share of exact exchange. The large cell moved about 95% of r²SCAN's levels and bindings by 0.09 eV or less, though it tends to move a layered host's further. Searching 61 defects again, with three times the random moves, found a lower state in HSE06 for 5 of them, by 0.2 to 0.5 eV, and at 7 of 183 stable charges.", "definitions": "Each charge has the lowest sites, shape and spin that were found for it, so a level may join states on unlike sites. Levels are thermodynamic. Stable charges, structures and unlabelled values are HSE06's. A level at or just beyond an edge is of a localised state, and may lie inside the real gap, above all where HSE06's is too narrow. Another functional's values are for the same charges, from its own valence band, and may lie outside its own gap. They're left out where no such state was obtained in it, or its lowest isn't counted. A state isn't counted if a carrier has over 30% of its weight spread on the far half of the atoms, so shallow, hydrogen-like levels are missing, and such a donor or acceptor shows as charged across the gap. Nor is one in which the host breaks down at an extreme charge, by joining its anions with more holes than the parts bring or by further atoms leaving their sites, though most that have a milder charge's shape do count, as do most pairs with v_O at +2. Such states weren't searched in full. A state's energy is its cell's less the perfect cell's, with its electrons exchanged at the valence band's top and no reservoir for its atoms. Its nearest atoms are in Å from its middle. An atom's moment is the spin in its share of the cell, which can be a neighbour's dangling bond's. A small v is a vacancy.", "notes_with_values_in_HSE06_unless_they_name_another_method": [], "band_gap_eV": {"HSE06": 5.55, "PBE0": 6.3, "r2SCAN": 4.79}, "stable_charges_in_HSE06": [1, 0, -1], "charge_transition_levels": [{"transition": "(+1/0)", "above_valence_band_eV": {"HSE06": 0.98, "PBE0": 1.35, "r2SCAN": 0.57, "r2SCAN_in_the_large_cell": 0.61}, "below_conduction_band_in_HSE06_eV": 4.57}, {"transition": "(0/-1)", "above_valence_band_eV": {"HSE06": 1.85, "PBE0": 2.22, "r2SCAN": 1.53, "r2SCAN_in_the_large_cell": 1.61}, "below_conduction_band_in_HSE06_eV": 3.7}], "states": [{"method": "HSE06", "charge": 1, "stable_for_fermi_levels_eV": [0.0, 0.98], "net_spin_μB": 2, "structure": "One Mg lies between the sites, with 4 N at 1.99 to 2.11 Å. A 3-fold site of B is empty, 1.31 Å from the Mg. Its largest moments, in μB, are 0.55 on N, 0.54 on N and 0.54 on N.", "energy_eV": {"HSE06": -1763.07}, "of_which_Kumagai_Oba_correction_eV": 0.394, "nearest_atoms": ["Mg 0.00 0.00 -0.65", "N 1.36 0.78 0.57", "N -1.36 0.78 0.57", "N 0.00 -1.58 0.56"]}, {"method": "HSE06", "charge": 0, "stable_for_fermi_levels_eV": [0.98, 1.85], "net_spin_μB": 1, "structure": "One Mg lies between the sites, with 4 N at 1.90 to 2.17 Å. A 3-fold site of B is empty, 1.20 Å from the Mg. Its largest moments, in μB, are 0.62 on N and 0.18 on N.", "energy_eV": {"HSE06": -1762.086}, "of_which_Kumagai_Oba_correction_eV": 0, "nearest_atoms": ["Mg -0.02 0.00 0.60", "N -1.35 -0.73 -0.59", "N 0.01 1.63 -0.56", "N 1.44 -0.78 -0.33"]}, {"method": "HSE06", "charge": -1, "stable_for_fermi_levels_eV": [1.85, 5.55], "net_spin_μB": 0, "structure": "One Mg lies between the sites, with 4 N at 1.88 to 2.24 Å. A 3-fold site of B is empty, 1.09 Å from the Mg.", "energy_eV": {"HSE06": -1760.234}, "of_which_Kumagai_Oba_correction_eV": 0.259, "nearest_atoms": ["Mg -0.04 -0.02 0.54", "N -1.35 -0.76 -0.60", "N 1.48 -0.80 -0.23", "N 0.04 1.70 -0.23"]}, {"method": "HSE06", "charge": -2, "stable_for_fermi_levels_eV": null, "net_spin_μB": 1, "structure": "One Mg lies between the sites, with 4 N at 1.92 to 2.42 Å and 1 B at 2.42 Å. A 3-fold site of B is empty, 1.03 Å from the Mg. Its largest moments, in μB, are 0.44 on B and 0.15 on Mg.", "energy_eV": {"HSE06": -1754.171}, "of_which_Kumagai_Oba_correction_eV": 1.166}], "search": {"charges_tried": [-3, -2, -1, 0, 1, 2, 3], "r2SCAN_relaxations_in_the_small_cell": 422, "r2SCAN_relaxations_in_the_main_cell": 23, "HSE06_relaxations": 11}, "host_crystal": {"lattice": "measured (Wyckoff, Crystal Structures, volume 1, 1963), with the atoms relaxed in r²SCAN", "primitive_cell_Å": ["2.5040 0.0000 0.0000", "-1.2520 2.1685 0.0000", "0.0000 0.0000 6.6610"], "atoms_Å": ["B 0.0000 1.4457 1.6652", "B 1.2520 0.7228 4.9958", "N 0.0000 1.4457 4.9958", "N 1.2520 0.7228 1.6652"], "static_permittivity_in_r2SCAN_xx_yy_zz": [6.2, 6.2, 3.1], "supercells": {"small": {"atoms": 96, "nearest_image_Å": 10}, "main": {"atoms": 168, "nearest_image_Å": 12.8, "matrix": [[-2, 3, -1], [-2, 3, 1], [5, 3, -1]], "k_point": [0.23, 0.27, 0.25]}, "large": {"atoms": 344, "nearest_image_Å": 15.9}}}, "run_times": ["search of many r²SCAN relaxations, four at a time, in the small cell, 8 runs (96 atoms): 43 to 2,215 s each on 16 vCPUs (AMD EPYC).", "r²SCAN relaxation, in the main cell, 24 runs: 37 to 157 s each on 8 vCPUs (AMD EPYC).", "HSE06 band edges, in the primitive cell (4 atoms): 6 s on 32 vCPUs (AMD EPYC).", "r²SCAN band edges, in the primitive cell, 2 runs (4 atoms): 7 s each on 32 vCPUs (AMD EPYC).", "HSE06 relaxation, in the main cell, 12 runs: 6 to 15 s each on one H100.", "r²SCAN relaxation, in the large cell, 5 runs: 4 to 8 s each on one H100.", "PBE0 relaxation, in the main cell, 5 runs: 5 to 9 s each on one H100.", "PBE0 band edges, in the primitive cell (4 atoms): 7 s on 32 vCPUs (AMD EPYC)."]}